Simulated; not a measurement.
{"formula": "LiScNiPb", "space_group": "F-43m", "property": "spin–orbit splittings at the band edges", "method": {"name": "r²SCAN with spin–orbit coupling", "program": "dft", "known_error": "In our tests on 11 semiconductors with no atom heavier than tellurium, r²SCAN's split-off energies were typically 5% under the measured ones (in Carrier and Wei, arXiv:cond-mat/0403409), while its gaps are usually too narrow, and its spin splittings have had only one test against measurement (Sakano et al., arXiv:1205.3005)."}, "notes": ["The bands, and so the gap, were made self-consistent with spin–orbit coupling, with no atom moved.", "Coordinates of k are in the reciprocal axes of the conventional cell.", "The remaining notes are on the crystal's structure and ground state.", "Without spin–orbit coupling, the gap in r²SCAN of a compound of Pb, Bi or Po can be far wider than the real one, as it is in PbTe and Bi₂Te₃."], "caution": "Some of these results are doubtful; see the notes after them.", "structure": {"cell": {"a": 6.382}, "sites": [["Li", "4a", 0, 0, 0], ["Sc", "4c", 0.25, 0.25, 0.25], ["Ni", "4b", 0.5, 0.5, 0.5], ["Pb", "4d", 0.75, 0.75, 0.75]], "relaxed_in": "r²SCAN", "starting_structure": "a calculated one from the Open Quantum Materials Database"}, "values": {"r²SCAN_gap_without_the_coupling_eV": 0.44, "r²SCAN_gap_with_the_coupling_eV": 0.44, "valence_top_at": "near k = (0.21, 0.21, 0)", "conduction_bottom_at": "near k = (0.86, 0.03, 0)", "valence_spin_splitting_meV": 21, "conduction_spin_splitting_meV": 14, "conduction_spin_splitting_coefficient_α_eV_Å": 0.25}, "ground_state": {"method": "r²SCAN", "program": "dft", "energy_above_hull_meV_per_atom": 20, "magnetic_order": "none"}, "notes_on_the_results": {"notes": ["In so narrow a gap the coupling may have inverted the bands, which this calculation doesn't check.", "Without the coupling, neither edge is a threefold level that lies clear of the other bands, so no split-off energy is given.", "Spins at the valence edge: the band's two branches lie 21 meV apart. The edge is a valley away from the k-points at which time reversal makes them meet, so it has no linear coefficient.", "Spins at the conduction edge: the band's two branches lie 14 meV apart. The edge lies 0.139 Å⁻¹ from X, where time reversal makes them meet, and 2.7 meV lower than the band there. Near X they part by 2αk, with a linear coefficient α of 0.25 eV Å across [1 0 0] and next to nothing along it. The edge was found in a direction in which α is under 0.05 eV Å. The spins turn the opposite way to k as k goes round the point, in Dresselhaus's pattern. Their component along any one axis makes up at most 50% of their squared length, with each direction of k weighted by its splitting squared. The points that are equivalent to it, or nearly, have other axes, and over them all the share is 33%. Rashba's pattern makes up 0% of the spins' squared length, with the same weights."]}, "run_times": {"this_property": ["r²SCAN+SOC single point with band energies (4 atoms, 6×6×6 k-mesh, with a search for the band edges over many further k-points): 12 s on 4 vCPUs (Intel Xeon)."]}}